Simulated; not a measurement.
{"step": "SiIOCH(CH2N(CH3)2)(CH3)* → SiOCH(CH2N(CH3)2)(CH3)* + I*", "face": "δ-Ni₂Si(100)", "about": "Part of a network of reactions for the thermal atomic layer deposition of Ni2Si on itself. The slab was cut from the crystal at rev-vdW-DF2's lattice (a = 5.016, b = 3.715, c = 7.040 Å), and is 6.9 Å thick, with its lowest 44% of atoms held and Ni outermost. In rev-vdW-DF2 it had the lowest surface energy, by only 1 to 3%, of 57 endings of 9 low-index faces that aren't polar, each in its smallest cell, at chemical potentials midway between those of the film's equilibria with its two neighbouring solids. In rev-vdW-DF2's tests of this slab with Cl, CO and an adatom, a finer k-mesh than the energies' moved an energy of adsorption by up to 0.007 eV (0.5%), a wider cell (where the site was the same) by 0.009 eV (0.7%), and more held layers by 0.07 eV (5.0%), where the percentages are of those energies' mean size. The film is taken to be this form of the crystal, though it may grow in another, or be amorphous.", "method": "Plane-wave PAW DFT in our DFT code. rev-vdW-DF2 made the structures and vibrations, from starts that learned potentials proposed, and r²SCAN+rVV10, optB88-vdW and RPBE are single points on those structures. optB88-vdW is close kin to rev-vdW-DF2, so their agreement shows little, and RPBE has no dispersion, so it binds large fragments too weakly. A star marks what is adsorbed. Each fragment is alone in its cell on a clean face, where a film that grows is crowded and rough. Energies are electronic, with no zero-point energy unless they say so. The slab is Ni48Si24, with its lowest 32 atoms held, in a cell of 1.05 nm² by 25 Å, with a dipole correction. Its k-mesh is 2×2 shifted for structures and 3×3 for energies, which are extrapolated from a Gaussian smearing of 0.2 eV. Each energy had a search for lower electronic states. rev-vdW-DF2's also tested for a magnet, and the other methods have spin only where it found one. Wavenumbers are with the slab held still, so by the reduced mass the stretch of a bond to one of its atoms is too low, by up to about half where that atom is much the lighter. Reactants and products are each at their lowest found, and apart, from runs that aren't among those timed here. Atoms count as bonded within 1.22 times the sum of their covalent radii plus 0.1 Å, and hollows of different stacking aren't told apart.", "search": "The learned potential PET-MAD began 18 scans and 40 guesses with the bonds half made, and refined the lowest, which it also tried at 24 other places. Another learned potential climbed from 32 copies of the lowest tops. DFT tried 4 of the lowest paths, and a lower one may exist. Moves between sites and conformers are taken to be faster than the step. One calculator jumped between all these structures, which is the likely cause of any warning on its trajectory's energy.", "known_errors": ["Against 15 barriers of small molecules on Ru, Rh, Ir and NiAl, derived from measurements (three are those of functionals that match molecular beams, one of them RPBE), the mean absolute error was 0.41 eV (46% of the mean size) in rev-vdW-DF2, 0.50 (55%) in r²SCAN+rVV10, 0.35 (39%) in optB88-vdW and 0.16 (18%) in RPBE. On average rev-vdW-DF2 put the 7 from the gas 0.56 eV (77%) too low, the 5 splittings on the surface 0.29 eV (31%) too low and the 3 recombinations 0.28 eV (22%) too high. In rev-vdW-DF2, 29 differences between them of over 0.2 eV (0.87 on average) were 58% off, and 86% had the right sign. So rev-vdW-DF2 missed our pass mark (0.2 eV and 25%, with differences under 50% off and 85% right in sign). RPBE met it. Trends between faces are barely tested. No measured case had a halogen, a precursor or a large ligand, or was on Mo or a silicide.", "A random 162 steps were searched again on PET-MAD alone, about three times as hard and from another seed. In rev-vdW-DF2 its top was over 0.1 eV lower (about 14% of a typical barrier) in 24, and that much higher in 11. Only 10 of the lower ones were converged saddles that lead to the products, and those were at most 0.5 eV lower.", "As a test of the program alone, VASP made r²SCAN+rVV10 single points on the same structures for 1099 steps of smaller fragments without spin. Its barriers differed from our DFT code's by a mean 0.004 eV (0.6% of their mean size), and by at most 0.03."], "outcome": "The top is a saddle that was converged on DFT's forces, with a negative curvature along its mode. DFT relaxations from its two sides gave the structures before and after it. Those could stop at 0.05 eV/Å, so either may be a shelf and no true minimum. The saddle's mode hardly changes the reacting Si–I distance, so it's mainly another motion, such as a turn, a slide or an approach to the slab.", "top_above_the_reactants_eV": {"rev-vdW-DF2": 0.17, "r²SCAN+rVV10": 0.16, "optB88-vdW": 0.15, "RPBE": 0.23, "range": "0.08 eV, 45% of their mean size (0.02 eV without RPBE)"}, "reaction_energy_eV": {"rev-vdW-DF2": -0.48, "r²SCAN+rVV10": -0.68, "optB88-vdW": -0.39, "RPBE": -0.55, "range": "0.29 eV, 55% of their mean size (0.29 eV without RPBE)", "signs": "agree"}, "rates": {"about": "By transition-state theory, at kT/h over the highest in free energy of the top and the two sides, with no tunnelling, diffusion or count of equivalent paths. Where two fragments meet, a constant is per site, and is to be multiplied by both coverages. The adsorbate's atoms vibrate harmonically on a rigid slab, with imaginary modes and those under 50 cm⁻¹ raised to that, which understates the entropy of what is loosely bound.", "°C": [200, 300, 400], "forward": {"rev-vdW-DF2_zero_point_change_to_the_top_eV": -0.02, "rev-vdW-DF2_prefactor_over_the_top_at_300_°C_per_s": "2.2e+12", "log10_rate_constant_per_s": {"rev-vdW-DF2": [10.7, 11.0, 11.2], "r²SCAN+rVV10": [10.8, 11.1, 11.3], "optB88-vdW": [10.9, 11.2, 11.4], "RPBE": [10.1, 10.5, 10.8], "range": [0.8, 0.7, 0.6], "range_without_RPBE": [0.2, 0.2, 0.2]}}, "backward": {"rev-vdW-DF2_zero_point_change_to_the_top_eV": -0.02, "rev-vdW-DF2_prefactor_over_the_top_at_300_°C_per_s": "3.3e+12", "log10_rate_constant_per_s": {"rev-vdW-DF2": [5.8, 7.0, 7.8], "r²SCAN+rVV10": [3.7, 5.3, 6.4], "optB88-vdW": [7.0, 7.9, 8.6], "RPBE": [4.4, 5.8, 6.8], "range": [3.3, 2.6, 2.2], "range_without_RPBE": [3.3, 2.6, 2.2]}}}, "in_rev-vdW-DF2": {"apart": {"SiIOCH(CH2N(CH3)2)(CH3)*": "N to 1 Ni; Si to 2 Ni and 1 Si; I to 2 Ni", "SiOCH(CH2N(CH3)2)(CH3)*": "N to 1 Ni; Si to 4 Ni and 3 Si", "I*": "I to 2 Ni"}, "along_the_path": {"before": {"eV_against_the_top_on_the_structures_mesh": -0.13, "parting_Si20–I21_Å": 2.67, "bonded": "N to 1 Ni; Si to 2 Ni; I to 1 Ni"}, "top": {"eV_against_the_top_on_the_structures_mesh": 0.0, "parting_Si20–I21_Å": 2.76, "bonded": "N to 1 Ni; Si to 2 Ni; I to 1 Ni"}, "after": {"eV_against_the_top_on_the_structures_mesh": -0.3, "parting_Si20–I21_Å": 3.94, "bonded": "N to 1 Ni; Si to 3 Ni and 1 Si; I to 2 Ni"}}, "at_the_top": {"bonds_to_the_slab_Å": {"N10–Ni(s)": [2.07], "Si20–Ni(s)": [2.15, 2.25], "I21–Ni(s)": [2.62]}, "own_bonds_Å": {"C1–C5": 1.52, "C5–C7": 1.52, "C7–N10": 1.5, "N10–C11": 1.49, "N10–C15": 1.49, "C5–O19": 1.46, "O19–Si20": 1.66, "Si20–I21": 2.76}, "bader_charge_e": 0.27, "bader_charges_e": {"C1": 0.03, "C5": 0.44, "C7": 0.29, "N10": -0.91, "C11": 0.29, "C15": 0.28, "O19": -1.33, "Si20": 1.29, "I21": -0.29}, "work_function_eV": {"clean": 4.95, "with_it": 3.96}, "d_band_centre_of_the_bonded_atoms_when_clean_eV": -1.41, "largest_move_of_a_slab_atom_Å": 0.42, "wavenumbers_cm-1": "22i 52 61 70 77 85 100 157 166 182 201 212 237 247 277 292 313 334 340 431 465 511 524 724 824 877 901 916 972 982 1025 1080 1092 1120 1135 1168 1203 1264 1292 1349 1353 1366 1387 1400 1418 1419 1426 1434 1439 1440 1445 2828 2882 2890 2901 2942 2982 2986 3007 3015 3020 3032 3064", "structure_Å": "C1 0.00 0.00 3.41; H2 -0.41 1.01 3.26; H3 1.05 0.01 3.08; H4 -0.04 -0.25 4.48; C5 -0.78 -1.01 2.59; H6 -0.71 -0.73 1.52; C7 -2.25 -1.02 2.98; H8 -2.59 0.02 2.86; H9 -2.34 -1.29 4.05; N10 -3.21 -1.87 2.20; C11 -3.07 -3.30 2.60; H12 -3.12 -3.39 3.70; H13 -3.88 -3.88 2.14; H14 -2.12 -3.71 2.24; C15 -4.57 -1.44 2.62; H16 -5.32 -2.07 2.11; H17 -4.68 -1.54 3.71; H18 -4.74 -0.40 2.32; O19 -0.18 -2.33 2.77; Si20 0.65 -3.01 1.50; I21 1.15 -5.60 2.29; Ni(s) -3.12 -1.70 0.14; Ni(s) 1.29 -2.40 -0.46; Ni(s) -0.44 -4.29 -0.01; Ni(s) 2.11 -6.64 0.09"}}, "run_times": ["a search for a fragment's poses with the learned potential PET-MAD (93 atoms): 444 s on 16 vCPUs (AMD EPYC).", "a search for a step's saddles with the learned potential PET-MAD (93 atoms): 1,519 s on 16 vCPUs (AMD EPYC).", "rev-vdW-DF2 search for a saddle and its ends in our DFT code, with the learned potential PET-MAD choosing the steps, 2 runs (93 atoms): 863 to 2,721 s each on 16 vCPUs (Intel Xeon).", "rev-vdW-DF2 relaxation of a slab in our DFT code (72 atoms): 23 s on 16 vCPUs (AMD EPYC).", "rev-vdW-DF2 single point on a slab in our DFT code, with a search for lower electronic states, 3 runs (72 to 93 atoms): 17 to 284 s each on 16 vCPUs (AMD EPYC).", "r²SCAN+rVV10 single point on a slab in our DFT code, with a search for lower electronic states, 2 runs (72 to 93 atoms): 100 to 148 s each on 16 vCPUs (AMD EPYC).", "optB88-vdW single point on a slab in our DFT code, with a search for lower electronic states, 2 runs (72 to 93 atoms): 37 to 44 s each on 16 vCPUs (AMD EPYC).", "RPBE single point on a slab in our DFT code, with a search for lower electronic states, 2 runs (72 to 93 atoms): 30 to 151 s each on 16 vCPUs (AMD EPYC, Intel Xeon).", "searches for saddles and their ends with a learned potential, and not DFT (93 atoms): 12 s on one shared H100.", "rev-vdW-DF2 force constants of an adsorbate by finite differences in our DFT code, 4 runs (93 atoms): 483 to 1,654 s each on 16 vCPUs (AMD EPYC, Intel Xeon)."]}